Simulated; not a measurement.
{"formula": "FeVF6", "space_group": "R-3", "property": "infrared spectrum", "method": {"name": "r²SCAN+U (U = 2.5 eV on Fe and 1 eV on V), from the harmonic vibrations at Γ and the Born charges, with those charges from Berry phases, and with the electronic permittivity in HSE06", "program": "dft", "known_error": "In our tests of r²SCAN on 200 measured infrared and Raman lines of 41 crystals, half of the frequencies were within 1.6% and nine in ten within 7%, soft ones worst, but no intensity was compared with a measurement; none of those tests was on a magnet."}, "notes": ["In our tests HSE06's electronic permittivity was 5% below the measured one in MnO, and 7 to 25% below PBEsol+U's in four oxides.", "By symmetry, the optical modes are 3Ag + 3Eg, seen in Raman spectra alone; and 4Au + 4Eu, seen in infrared spectra alone.", "Only a few kinds of bond are examined in naming a mode's motion, so it may also stretch others.", "The lines are at their harmonic, transverse frequencies. Stability away from Γ wasn't calculated. Intensities are areas, averaged over directions and for a mole of the formula as it's written. A relative one has the largest as 100, and is null where symmetry forbids the line. Brackets give the direction of the field that is absorbed. Only the main shares of the kinetic energy are given.", "The remaining notes are on the crystal's structure and ground state.", "In our tests on five chlorides and bromides, the gap in r²SCAN with a U was up to 1.5 eV too narrow. We have tested no fluoride, whose gap may be several eV too narrow.", "r²SCAN+U can choose the wrong magnetic order, or give one to a crystal that really has none."], "values": {"infrared_active_lines": 8, "strongest_line_cm-1": 506, "its_intensity_km_per_mol": 1584, "total_intensity_km_per_mol": 3618, "highest_polar_longitudinal_frequency_cm-1": 675, "lines": [{"frequency_cm-1": 127, "symmetry": "Eg", "relative_intensity": null, "raman_active": true, "kinetic_energy": "F 100%"}, {"frequency_cm-1": 165, "symmetry": "Eu (⊥ c)", "relative_intensity": 6, "raman_active": false, "kinetic_energy": "F 94%"}, {"frequency_cm-1": 218, "symmetry": "Au (∥ c)", "relative_intensity": 5, "raman_active": false, "kinetic_energy": "F 76%, Fe 23%"}, {"frequency_cm-1": 220, "symmetry": "Ag", "relative_intensity": null, "raman_active": true, "kinetic_energy": "F 100%"}, {"frequency_cm-1": 222, "symmetry": "Au (∥ c)", "relative_intensity": 15, "raman_active": false, "kinetic_energy": "F 71%, V 20%"}, {"frequency_cm-1": 237, "symmetry": "Eu (⊥ c)", "relative_intensity": 23, "raman_active": false, "kinetic_energy": "F 48%, Fe 34%, V 18%"}, {"frequency_cm-1": 275, "symmetry": "Ag", "relative_intensity": null, "raman_active": true, "kinetic_energy": "F 100%"}, {"frequency_cm-1": 301, "symmetry": "Eg", "relative_intensity": null, "raman_active": true, "kinetic_energy": "F 100%"}, {"frequency_cm-1": 380, "symmetry": "Eg", "relative_intensity": null, "raman_active": true, "kinetic_energy": "F 100%", "motion": "stretches V–F and Fe–F"}, {"frequency_cm-1": 398, "symmetry": "Eu (⊥ c)", "relative_intensity": 17, "raman_active": false, "kinetic_energy": "V 39%, Fe 34%, F 27%", "motion": "stretches Fe–F"}, {"frequency_cm-1": 399, "symmetry": "Au (∥ c)", "relative_intensity": 2, "raman_active": false, "kinetic_energy": "Fe 40%, V 38%, F 22%", "motion": "stretches Fe–F"}, {"frequency_cm-1": 495, "symmetry": "Au (∥ c)", "relative_intensity": 60, "raman_active": false, "kinetic_energy": "F 79%, V 18%", "motion": "stretches V–F and Fe–F"}, {"frequency_cm-1": 506, "symmetry": "Eu (⊥ c)", "relative_intensity": 100, "raman_active": false, "kinetic_energy": "F 79%, V 19%", "motion": "stretches V–F and Fe–F"}, {"frequency_cm-1": 601, "symmetry": "Ag", "relative_intensity": null, "raman_active": true, "kinetic_energy": "F 100%", "motion": "stretches Fe–F and V–F"}]}, "structure": {"cell": {"a": 5.078, "c": 13.459}, "sites": [["Fe", "3a", 0, 0, 0], ["V", "3b", 0, 0, 0.5], ["F", "18f", -0.0014, 0.3834, 0.75]], "relaxed_in": "r²SCAN+U (U = 2.5 eV on Fe and 1 eV on V)", "starting_structure": "a calculated one from the Alexandria database"}, "ground_state": {"method": "r²SCAN+U", "program": "dft", "energy_above_hull_meV_per_atom": 1, "magnetic_order": "ferrimagnetic"}, "notes_on_the_results": {"notes": ["The Born charges, as means over directions and each element's atoms, are 3.94 for Fe, 3.51 for V and −1.24 for F. A line's dipole needn't follow from the mean Born charges, since their principal values run from −2.43 to −0.63 for F."]}, "run_times": {"this_property": ["r²SCAN+U finite-difference Γ-point phonons with their ground state (8 atoms, 6×6×6 k-mesh, spin-polarised): 69 s on 16 vCPUs (AMD EPYC).", "r²SCAN+U single point with Berry-phase polarisation (8 atoms, 8×8×8 k-mesh, spin-polarised): 20 s on 4 vCPUs (AMD EPYC).", "r²SCAN+U single point with Berry-phase polarisation, 8 runs (8 atoms, 8×8×8 k-mesh, spin-polarised): 21 to 36 s each on 16 vCPUs (AMD EPYC), summing to 3.9 min.", "HSE06 single point (8 atoms, 98 k-points, spin-polarised): 67 s on 16 vCPUs (AMD EPYC).", "HSE06 DFPT permittivity and Born charges with their ground state (8 atoms, 98 k-points, further k-points of its own for the field's response, spin-polarised): 2.0 min on 16 vCPUs (AMD EPYC).", "Together these used 2.2 vCPU-hours."]}}